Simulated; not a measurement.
{"series": "Ions by the loss of H from MH(NH2)3, in the gas", "what_changes": "the central atom, M", "about": "These values are gathered from the members' own records, and the series may have further members that aren't given here. A pair of members is compared in the methods that have both. The methods disagree on it if two put it in opposite orders, each by more than any stated margin, and it's otherwise too close to tell if one is within that margin. Signs are counted likewise. A percentage is null where the mean size is within the margin. Agreement between methods doesn't show that they're right.", "quantities": [{"quantity": "the threshold at 0 K of dissociative attachment, with the electron on what is lost, in eV", "methods_and_checks": ["A threshold is the least energy that an electron has to bring for the parts at rest, with no barrier or resonance calculated, and a negative one means that the step gives out energy. Single points in PySCF, in a triple-zeta basis with diffuse functions (quadruple zeta for CCSD(T)), on ωB97X-D3(BJ) structures, with a shared spin–orbit shift and, unless the value is vertical, zero-point energy. A member may never have been made. Each ion has the lowest form that any start reached. Other isomers weren't searched for, and may lie lower. Thresholds of attachment aren't checked against measurements."], "members": [{"member": "e⁻ + SiH(NH2)3 → Si(NH2)3 + H⁻", "ωB97M-V": 3.33, "PBE0-D3(BJ)": 3.24, "r²SCAN-D4": 3.14, "B2GP-PLYP-D3(BJ)": 3.46, "CCSD(T)": 3.36}, {"member": "e⁻ + GeH(NH2)3 → Ge(NH2)3 + H⁻", "ωB97M-V": 2.65, "PBE0-D3(BJ)": 2.69, "r²SCAN-D4": 2.56, "B2GP-PLYP-D3(BJ)": 2.87, "CCSD(T)": 2.79}, {"member": "e⁻ + SnH(NH2)3 → Sn(NH2)3 + H⁻", "ωB97M-V": 2.22, "PBE0-D3(BJ)": 2.22, "r²SCAN-D4": 2.06, "B2GP-PLYP-D3(BJ)": 2.37, "CCSD(T)": 2.31}], "agreement": {"margin": 0.05, "all methods": {"on_each_member's_sign": {"agree": 3, "disagree": 0}, "on_each_pair's_order": {"agree": 3, "disagree": 0}}, "PBE0-D3(BJ) against ωB97M-V": {"on_each_member's_sign": {"agree": 3, "disagree": 0}, "on_each_pair's_order": {"agree": 3, "disagree": 0}, "mean_difference": -0.0167, "mean_absolute_difference_as_percent_of_the_mean_size": 1.6, "mean_absolute_difference_in_changes_between_members_as_percent_of_their_mean_size": 11.7}, "r²SCAN-D4 against ωB97M-V": {"on_each_member's_sign": {"agree": 3, "disagree": 0}, "on_each_pair's_order": {"agree": 3, "disagree": 0}, "mean_difference": -0.147, "mean_absolute_difference_as_percent_of_the_mean_size": 5.4, "mean_absolute_difference_in_changes_between_members_as_percent_of_their_mean_size": 9.0}, "B2GP-PLYP-D3(BJ) against ωB97M-V": {"on_each_member's_sign": {"agree": 3, "disagree": 0}, "on_each_pair's_order": {"agree": 3, "disagree": 0}, "mean_difference": 0.167, "mean_absolute_difference_as_percent_of_the_mean_size": 6.1, "mean_absolute_difference_in_changes_between_members_as_percent_of_their_mean_size": 8.1}, "CCSD(T) against ωB97M-V": {"on_each_member's_sign": {"agree": 3, "disagree": 0}, "on_each_pair's_order": {"agree": 3, "disagree": 0}, "mean_difference": 0.0867, "mean_absolute_difference_as_percent_of_the_mean_size": 3.2, "mean_absolute_difference_in_changes_between_members_as_percent_of_their_mean_size": 9.9}}}, {"quantity": "the threshold at 0 K of dissociative ionisation, in eV", "methods_and_checks": ["A threshold is the least energy that an electron has to bring for the parts at rest, with no barrier or resonance calculated, and a negative one means that the step gives out energy. Single points in PySCF, in a triple-zeta basis with diffuse functions (quadruple zeta for CCSD(T)), on ωB97X-D3(BJ) structures, with a shared spin–orbit shift and, unless the value is vertical, zero-point energy. A member may never have been made. Each ion has the lowest form that any start reached. Other isomers weren't searched for, and may lie lower. The check that follows covers only the members that are marked as within it. On 16 measured thresholds of dissociative ionisation (of halomethanes, three hydrides and three carbonyls), ωB97M-V is off by a mean of 0.25 eV (2.1%), which passes the limit of 3% that was set beforehand, as do its trends."], "members": [{"member": "e⁻ + SiH(NH2)3 → Si(NH2)3⁺ + H + 2 e⁻", "ωB97M-V": 9.31, "PBE0-D3(BJ)": 9.25, "r²SCAN-D4": 9.29, "B2GP-PLYP-D3(BJ)": 9.27, "CCSD(T)": 9.42}, {"member": "e⁻ + GeH(NH2)3 → Ge(NH2)3⁺ + H + 2 e⁻", "ωB97M-V": 9.44, "PBE0-D3(BJ)": 9.35, "r²SCAN-D4": 9.44, "B2GP-PLYP-D3(BJ)": 9.39, "CCSD(T)": 9.53}, {"member": "e⁻ + SnH(NH2)3 → Sn(NH2)3⁺ + H + 2 e⁻", "note": "Sn(NH2)3⁺ keeps 2 imaginary modes, of up to 77i cm⁻¹, which pushing the atoms that way didn't remove.", "ωB97M-V": 9.54, "PBE0-D3(BJ)": 9.42, "r²SCAN-D4": 9.53, "B2GP-PLYP-D3(BJ)": 9.46, "CCSD(T)": 9.62}], "agreement": {"margin": 0.05, "all methods": {"on_each_member's_sign": {"agree": 3, "disagree": 0}, "on_each_pair's_order": {"agree": 3, "disagree": 0}}, "PBE0-D3(BJ) against ωB97M-V": {"on_each_member's_sign": {"agree": 3, "disagree": 0}, "on_each_pair's_order": {"agree": 3, "disagree": 0}, "mean_difference": -0.09, "mean_absolute_difference_as_percent_of_the_mean_size": 1.0, "mean_absolute_difference_in_changes_between_members_as_percent_of_their_mean_size": 26.1}, "r²SCAN-D4 against ωB97M-V": {"on_each_member's_sign": {"agree": 3, "disagree": 0}, "on_each_pair's_order": {"agree": 3, "disagree": 0}, "mean_difference": -0.01, "mean_absolute_difference_as_percent_of_the_mean_size": 0.1, "mean_absolute_difference_in_changes_between_members_as_percent_of_their_mean_size": 8.7}, "B2GP-PLYP-D3(BJ) against ωB97M-V": {"on_each_member's_sign": {"agree": 3, "disagree": 0}, "on_each_pair's_order": {"agree": 3, "disagree": 0}, "mean_difference": -0.0567, "mean_absolute_difference_as_percent_of_the_mean_size": 0.6, "mean_absolute_difference_in_changes_between_members_as_percent_of_their_mean_size": 17.4}, "CCSD(T) against ωB97M-V": {"on_each_member's_sign": {"agree": 3, "disagree": 0}, "on_each_pair's_order": {"agree": 3, "disagree": 0}, "mean_difference": 0.0933, "mean_absolute_difference_as_percent_of_the_mean_size": 1.0, "mean_absolute_difference_in_changes_between_members_as_percent_of_their_mean_size": 13.0}}}, {"quantity": "the threshold at 0 K of dissociative attachment, with the electron on what remains, in eV", "methods_and_checks": ["A threshold is the least energy that an electron has to bring for the parts at rest, with no barrier or resonance calculated, and a negative one means that the step gives out energy. Single points in PySCF, in a triple-zeta basis with diffuse functions (quadruple zeta for CCSD(T)), on ωB97X-D3(BJ) structures, with a shared spin–orbit shift and, unless the value is vertical, zero-point energy. A member may never have been made. Each ion has the lowest form that any start reached. Other isomers weren't searched for, and may lie lower. Thresholds of attachment aren't checked against measurements."], "members": [{"member": "e⁻ + SiH(NH2)3 → Si(NH2)3⁻ + H", "ωB97M-V": 3.28, "PBE0-D3(BJ)": 3.22, "r²SCAN-D4": 3.27, "B2GP-PLYP-D3(BJ)": 3.31, "CCSD(T)": 3.27}, {"member": "e⁻ + GeH(NH2)3 → Ge(NH2)3⁻ + H", "ωB97M-V": 1.88, "PBE0-D3(BJ)": 1.89, "r²SCAN-D4": 1.87, "B2GP-PLYP-D3(BJ)": 1.91, "CCSD(T)": 1.95}, {"member": "e⁻ + SnH(NH2)3 → Sn(NH2)3⁻ + H", "ωB97M-V": 0.98, "PBE0-D3(BJ)": 0.94, "r²SCAN-D4": 0.9, "B2GP-PLYP-D3(BJ)": 0.88, "CCSD(T)": 0.95}], "agreement": {"margin": 0.05, "all methods": {"on_each_member's_sign": {"agree": 3, "disagree": 0}, "on_each_pair's_order": {"agree": 3, "disagree": 0}}, "PBE0-D3(BJ) against ωB97M-V": {"on_each_member's_sign": {"agree": 3, "disagree": 0}, "on_each_pair's_order": {"agree": 3, "disagree": 0}, "mean_difference": -0.03, "mean_absolute_difference_as_percent_of_the_mean_size": 1.8, "mean_absolute_difference_in_changes_between_members_as_percent_of_their_mean_size": 3.0}, "r²SCAN-D4 against ωB97M-V": {"on_each_member's_sign": {"agree": 3, "disagree": 0}, "on_each_pair's_order": {"agree": 3, "disagree": 0}, "mean_difference": -0.0333, "mean_absolute_difference_as_percent_of_the_mean_size": 1.6, "mean_absolute_difference_in_changes_between_members_as_percent_of_their_mean_size": 3.0}, "B2GP-PLYP-D3(BJ) against ωB97M-V": {"on_each_member's_sign": {"agree": 3, "disagree": 0}, "on_each_pair's_order": {"agree": 3, "disagree": 0}, "mean_difference": -0.0133, "mean_absolute_difference_as_percent_of_the_mean_size": 2.6, "mean_absolute_difference_in_changes_between_members_as_percent_of_their_mean_size": 5.7}, "CCSD(T) against ωB97M-V": {"on_each_member's_sign": {"agree": 3, "disagree": 0}, "on_each_pair's_order": {"agree": 3, "disagree": 0}, "mean_difference": 0.01, "mean_absolute_difference_as_percent_of_the_mean_size": 1.8, "mean_absolute_difference_in_changes_between_members_as_percent_of_their_mean_size": 4.3}}}]}